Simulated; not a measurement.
{"formula": "Ba2MgUSe5", "space_group": "Cmc2_1", "property": "electric field gradients and quadrupole couplings", "method": {"name": "r²SCAN+rVV10", "program": "dft", "known_error": "In our tests on 74 crystals, none a known magnet or with a U, 83 quadrupole couplings lay typically 10% from the measured ones, but small ones can be far off, and in four salts with nearly degenerate d orbitals Fe's Mössbauer splittings were mostly 1.6 to 3 times too large."}, "notes": ["The gradients are for atoms at rest. Vzz is the tensor's principal value of largest size. A coupling is the size of eQVzz/h, for the isotope's tabulated quadrupole moment Q (Stone, IAEA, INDC(NDS)-0833, 2021). A site's number counts its element's sites in the structure's order.", "Spin–orbit coupling is left out, which can move the gradients at and beside U. In our tests it moved some heavy elements' by next to nothing, and Bi's in Bi₂Se₃ by over half.", "The gradients are those of the magnetic state, whose order, uneven filling of the orbitals or slight distortion can give a site a gradient or an asymmetry that the structure's symmetry forbids. Where it makes a site's atoms differ, the largest is given. An NQR line leaves out the hyperfine field of that order, which would split it.", "The remaining notes are on the crystal's structure and ground state.", "A partly filled 5f shell has several states in r²SCAN, and a calculation can end in one that is up to 0.1 eV per atom above the lowest, with another gap and another ranking of the magnetic orders.", "The ground state's moments on uranium are the spins alone, without the orbital moments that spin–orbit coupling brings. The real moments on uranium, and their order, may be quite different, or they may vanish.", "r²SCAN puts the filled 5f levels of uranium too high and the empty ones too low, so the real gap may be much wider than r²SCAN's.", "r²SCAN+rVV10 can choose the wrong magnetic order, or give one to a crystal that really has none."], "caution": "Some of these results are doubtful; see the notes after them.", "values": {"sites": {"Ba1": {"Vzz_1e21_V_per_m2": -7.58, "asymmetry": 0.94, "isotope": "137Ba", "quadrupole_coupling_size_MHz": 43.3, "highest_NQR_line_MHz": 24.6}, "Ba2": {"Vzz_1e21_V_per_m2": 5.21, "asymmetry": 0.22, "isotope": "137Ba", "quadrupole_coupling_size_MHz": 29.8, "highest_NQR_line_MHz": 15.0}, "Mg": {"Vzz_1e21_V_per_m2": 2.0, "asymmetry": 0.48, "Vzz_axis": "towards a neighbouring Se", "isotope": "25Mg", "quadrupole_coupling_size_MHz": 9.64, "highest_NQR_line_MHz": 2.78}, "U": {"Vzz_1e21_V_per_m2": null}, "Se1": {"Vzz_1e21_V_per_m2": -2.53, "asymmetry": 0.72}, "Se2": {"Vzz_1e21_V_per_m2": -2.06, "asymmetry": 0.67}, "Se3": {"Vzz_1e21_V_per_m2": 1.84, "asymmetry": 0.81}, "Se4": {"Vzz_1e21_V_per_m2": 2.63, "asymmetry": 0.01}, "Se5": {"Vzz_1e21_V_per_m2": 5.33, "asymmetry": 0.16}}}, "structure": {"cell": {"a": 4.357, "b": 18.408, "c": 13.296}, "sites": [["Ba", "4a", 0, 0.1084, 0], ["Ba", "4a", 0, 0.1272, 0.3746], ["Mg", "4a", 0, 0.4497, 0.2421], ["U", "4a", 0, 0.2079, 0.6704], ["Se", "4a", 0, 0.0552, 0.6398], ["Se", "4a", 0, 0.2872, 0.0303], ["Se", "4a", 0, 0.3097, 0.3135], ["Se", "4a", 0, 0.3576, 0.6842], ["Se", "4a", 0, 0.4961, 0.9134]], "relaxed_in": "r²SCAN+rVV10", "starting_structure": "a calculated one from the Alexandria database"}, "ground_state": {"method": "r²SCAN+rVV10", "program": "dft", "energy_above_hull_meV_per_atom": 22, "magnetic_order": "antiferromagnetic"}, "notes_on_the_results": {"notes": ["In 10²¹ V/m², Vzz comes out as +4.98 (asymmetry 0.04) at U. That isn't given as a value, since the f shell may be partly filled, and this calculation can't be relied on for which of its orbitals are filled.", "Where the asymmetry is near 1, Vzz's sign and axis say little."]}, "run_times": {"this_property": ["r²SCAN+rVV10 single point with electric field gradients (36 atoms, 48 k-points, spin-polarised): 18 min on 32 vCPUs (Intel Xeon)."]}}